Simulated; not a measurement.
{"formula": "PbSnTe2", "space_group": "R-3m", "property": "point defect", "of": {"defect": "Te vacancy"}, "method": {"name": "r²SCAN+rVV10 supercell at one k-point, searched from several starting structures in PBEsol, corrected for its size, and set against HSE06's band edges", "program": "VASP 6.6.1, with our DFT code for the band edges and the permittivity, and pydefect 0.10.1 for the correction", "known_error": "Seven anion vacancies' levels were 0.6 eV from measured ones on average; formation energies were 0.5 eV off for Schottky and Frenkel pairs, nearly all in halides, and a like calculation of neutral oxygen vacancies was 0.8 eV off."}, "notes": ["The remaining notes are on the crystal's structure and ground state.", "Without spin–orbit coupling, the gap in r²SCAN+rVV10 of a compound of Pb, Bi or Po can be far wider than the real one, as it is in PbTe and Bi₂Te₃.", "With spin–orbit coupling a gap in r²SCAN+rVV10 is usually too narrow, so it needn't be nearer the real one than the gap without."], "caution": "Some of these results are doubtful; see the notes after them.", "values": {"host_band_gap_eV": 0.66, "stable_charges": [2, 0], "further_charges_may_be_stable": true, "transition_levels": [{"charges": "+2/0", "above_valence_band_eV": 0.4, "below_conduction_band_eV": 0.26}], "formation_energy_with_fermi_level_at_valence_band_top_eV": {"+2": 1.02, "+1": 1.51, "0": 1.82}, "formation_energy_with_fermi_level_in_mid_gap_eV": 1.68, "growth_for_these_energies": {"favours_the_defect": "most", "chemical_potentials_from_elements_at_0_K_eV": {"Te": -0.57}, "in_equilibrium_with": ["elemental Sn", "solid PbTe from the Materials Project"]}, "opposite_growth": {"chemical_potentials_from_elements_at_0_K_eV": {"Te": -0.07}, "in_equilibrium_with": ["solid PbTe from the Materials Project", "solid Sn₄Te₅ (structure by analogy)"], "adds_to_formation_energy_eV": 0.5}, "capture_of_a_carrier": {"charge_before": 1, "captures": "electron", "zero_phonon_line_eV": 0.35, "relaxation_energy_eV": 0.27, "mean_phonon_energy_meV": 8, "huang_rhys_factor": 32.6, "classical_barrier_to_nonradiative_capture_eV": 0.01, "emission_peak_if_radiative_eV": null, "emission_width_at_300_K_eV": null}}, "structure": {"cell": {"a": 4.534, "c": 22.218}, "sites": [["Pb", "3a", 0, 0, 0], ["Sn", "3b", 0, 0, 0.5], ["Te", "6c", 0, 0, 0.2473]], "relaxed_in": "r²SCAN+rVV10", "starting_structure": "a calculated one from the Materials Project"}, "ground_state": {"method": "r²SCAN+rVV10", "program": "our DFT code", "energy_above_hull_meV_per_atom": 5, "magnetic_order": "none"}, "notes_on_the_results": {"notes": ["Charges from +2 to 0 were calculated, in a supercell of 48 atoms whose images lie 12.0 Å apart. There, at one mean-value k-point, away from Γ, VASP relaxed seven defect structures with PBEsol, and then, with r²SCAN+rVV10, the best at each charge that the defect held. A relaxation stops, often at its first step in the second functional, once it is predicted to gain under 4 meV more in the first or 8 meV in the second, and that gain is counted. One that runs out of steps may have up to 50 meV left. The size correction (after Kumagai and Oba) uses a static permittivity taken as over 200. In our DFT code's perturbation theory with r²SCAN a polar vibration is too near zero in frequency to fix the permittivity, and that vibration is taken as real and very soft.", "Aligned by the mean electrostatic potential, HSE06's valence-band top lies 0.12 eV below r²SCAN+rVV10's, and its conduction-band bottom 0.01 eV above r²SCAN+rVV10's, whose gap is 0.52 eV with the supercell's settings. Spin–orbit coupling is left out, and may narrow that gap by up to about 1 eV. Unless it is said below, a deep level stays put while those edges move, so its depth changes by that edge's shift.", "The level (+2/0) takes more than one electron at once, but there the charge +1 lies 0.09 eV higher, so near that a negative U isn't shown.", "At a charge of +2, its 3 nearest Sn (at first 3.17 Å away) move by under 0.05 Å on average, and its 3 nearest Pb (at first 3.24 Å away) move about 0.05 Å outwards. At a charge of 0, its 3 nearest Sn (at first 3.17 Å away) move by under 0.05 Å on average, and its 3 nearest Pb (at first 3.24 Å away) move by up to 0.5 Å inwards.", "These energies put the crystal 5 meV per atom above its competing phases of other formulas, which is within the functional's error, so it is taken as level with them, which narrows the chemical potentials' range or fixes them.", "At a charge of +1 the defect can capture an electron from the conduction-band bottom, which frees 0.35 eV. The atoms then move, by 9.8 amu^½ Å in mass-weighted distance, and give 0.27 eV to phonons, so the emission peaks at 0.08 eV. Of that relaxation, 0.05 eV is the correction for the cell's size, mostly for the ions' polarisation beyond it. The motion and its forces are only those within the cell. By the forces that set off that motion, the phonons' mean energy is 8 meV, and so the Huang–Rhys factor is 33. That makes the band 0.11 eV wide at half its height in the cold, and 0.28 eV at 300 K. The two states' parabolas cross 0.01 eV up, which is the classical barrier to capture without light. Any error in HSE06's gap passes into these energies. This capture is at the level (+1/0), 0.31 eV above the valence-band top and 0.35 eV below the conduction-band bottom. That isn't among the levels above, since the state at a charge of +1 misses being stable by 0.09 eV where it comes nearest. In that state, with one unpaired electron, its 3 nearest Sn (at first 3.17 Å away) move by under 0.05 Å on average, and its 3 nearest Pb (at first 3.24 Å away) move about 0.05 Å inwards. Stiff modes rule the phonons' mean energy, so the Huang–Rhys factor is a lower bound. By these energies so much of what the capture frees goes to phonons that it would hardly give light, so its peak and width are only for information. In our tests in GaN, this method's emission peaks were 0.15 to 0.9 eV too low.", "No run was made at a negative charge, since the search stops where PBEsol shows no level of the defect's own for more electrons, so such a state isn't ruled out."]}, "run_times": {"this_property": ["Our DFT code, r²SCAN single point, 2 runs (4 atoms): 4 s (64 k-points) and 7 s (256 k-points) on 4 vCPUs.", "Our DFT code, r²SCAN single point with band energies, 3 runs (4 atoms, 196 k-points): from 6 s (bands at 16 k-points) to 9 s (bands at 4 k-points) on 4 vCPUs, summing to 22 s.", "Our DFT code, HSE06 single point with band energies (4 atoms, 108 k-points, bands at 1 k-point): 13 s on 16 vCPUs (AMD EPYC).", "Our DFT code, r²SCAN DFPT Γ-point phonons, permittivity and Born charges with their ground state (4 atoms, 256 k-points, 1,372-point k-mesh for the density and further k-points of its own for the field's response): 5.5 min on 4 vCPUs (Intel Xeon Platinum 8259CL).", "Our DFT code, r²SCAN DFPT Γ-point phonons with their ground state (4 atoms, 1,323 k-points): 79 s on 4 vCPUs (AMD EPYC 9R45).", "pydefect, finite-size charge corrections, 7 runs: 2 to 3 s each on 4 vCPUs (AMD EPYC), summing to 16 s.", "Its runs, timed or not, include those on the perfect crystal, and any on an element, but not those behind its hull of competing phases."]}}